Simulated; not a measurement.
{"formula": "C11H16Cl2N2OPd", "space_group": "C2", "property": "effective masses", "method": {"name": "r²SCAN+rVV10 without spin–orbit coupling or phonons, as the bare bands' conductivity masses, averaged over each edge's carriers at 300 K", "program": "The DFT code and BoltzTraP2 26.3.1"}, "notes": ["A carrier's mass is the harmonic mean over directions.", "The distance to the next band is the least at one k-point, among the states within 0.1 eV of the edge.", "Values are capped at 50 mₑ. A heavier mass is only rough, and the interpolation's noise can make it far too light.", "Coordinates of k are in the reciprocal axes of the conventional cell.", "The remaining notes are on the crystal's structure and ground state.", "In a crystal of molecules, the gap in r²SCAN+rVV10 was typically 35 to 45% narrower than by G₀W₀ in our tests."], "caution": "Some of these results are doubtful; see the notes after them.", "structure": {"cell": {"a": 7.956, "b": 18.548, "c": 8.896, "beta": 100.46}, "sites": [["N", "4c", 0.1775, 0, 0.3365], ["N", "4c", 0.2368, 0.1407, 0.3858], ["H", "4c", -0.0186, 0.0501, 0.1765], ["H", "4c", 0.0424, 0.3427, 0.3759], ["H", "4c", 0.022, 0.339, 0.8235], ["H", "4c", 0.0127, 0.8837, 0.1776], ["H", "4c", 0.0583, 0.5307, 0.8417], ["H", "4c", 0.063, 0.4657, 0.6164], ["H", "4c", 0.0761, 0.9672, 0.3455], ["H", "4c", 0.0942, 0.2723, 0.7085], ["H", "4c", 0.1073, 0.7976, 0.1698], ["H", "4c", 0.1221, 0.4478, 0.9363], ["H", "4c", 0.1389, 0.8112, 0.6507], ["H", "4c", 0.1616, 0.8698, 0.0573], ["H", "4c", 0.1739, 0.7182, 0.4546], ["H", "4c", 0.1797, 0.153, 0.0039], ["H", "4c", 0.2116, 0.7773, 0.9274], ["H", "4c", 0.2409, 0.8642, 0.4068], ["Pd", "4c", 0.2261, 0.0591, 0.5332], ["C", "4c", 0.0648, 0.3297, 0.7149], ["C", "4c", 0.1212, 0.0481, 0.2021], ["C", "4c", 0.1311, 0.8556, 0.1684], ["C", "4c", 0.1544, 0.4877, 0.8564], ["C", "4c", 0.1771, 0.4557, 0.7022], ["C", "4c", 0.1853, 0.7578, 0.6857], ["C", "4c", 0.1938, 0.1225, 0.2373], ["C", "4c", 0.2049, 0.7074, 0.576], ["C", "4c", 0.2108, 0.1705, 0.1219], ["C", "4c", 0.2214, 0.3752, 0.7039], ["C", "4c", 0.2272, 0.7391, 0.8391], ["O", "4c", 0.1798, 0.0157, 0.0798], ["Cl", "4c", 0.2171, 0.956, 0.6779], ["Cl", "4c", 0.212, 0.6303, 0.2513]], "relaxed_in": "r²SCAN+rVV10", "starting_structure": "a measured one from the Crystallography Open Database"}, "values": {"electron_mass_mₑ": 4.9, "electron_masses_by_direction_mₑ": {"at 3° from c": 2.6, "along b": 4.9, "at 3° from the normal to the bc plane": 37}, "electron_density_of_states_mass_mₑ": 4.8, "effective_density_of_conduction_states_at_300_K_per_cm3": 2.7e+20, "conduction_bottom_at": "zone-boundary point k = (0, 1, 0.5)", "distance_to_the_next_conduction_band_eV": 0.0, "hole_mass_mₑ": 9.1, "hole_masses_by_direction_mₑ": {"along a": 3.1, "along b": "over 50", "normal to the ab plane": "over 50"}, "hole_density_of_states_mass_mₑ": 9.7, "effective_density_of_valence_states_at_300_K_per_cm3": 7.6e+20, "valence_top_at": "Γ", "distance_to_the_next_valence_band_eV": 0.24}, "ground_state": {"method": "r²SCAN+rVV10", "program": "dft", "energy_above_hull_meV_per_atom": 193, "magnetic_order": "none"}, "notes_on_the_results": {"notes": ["The valence band comes within 0.02 eV of its top at the zone-boundary point k = (0, 1, 0.5) too.", "Holes, whose edge lies at Γ: 3.10 mₑ along a, 190 along b and 3800 normal to the ab plane, with a harmonic mean of 9.13. Their band comes within 0.02 eV of that edge at the zone-boundary point k = (0, 1, 0.5), where the gap counts as direct. Their density-of-states mass, with all bands and valleys, is 9.69 mₑ. At the edge's own wavevector, the next band lies 0.35 eV lower. Among the states within 0.1 eV of the edge, that vertical distance falls to about 0.24 eV.", "With spin–orbit coupling the valence top is at a point near k = (0, 0, 0.17), so the holes' masses may differ from these.", "The remaining notes are on the crystal's structure and ground state.", "Its volume ends 6% smaller than in the measured structure from which it began. The calculation leaves out thermal and zero-point expansion."], "on_the_method": {"known_error": "We have no test on crystals of molecules or on bands as narrow as its electrons' and holes', whose masses depend strongly on the functional, and whose real carriers often hop as small polarons."}}, "run_times": {"this_property": ["r²SCAN+rVV10 single point with band energies, 5 runs (66 atoms, 20 k-points): from 15 s (bands at 1 k-point) to 3.6 min (bands at 219 k-points) on 16 vCPUs, summing to 8.6 min.", "BoltzTraP2, band interpolation and Boltzmann transport (66 atoms, 7 bands, 212 irreducible k-points): 3 s on 4 vCPUs (Intel Xeon).", "Together these used 2.3 vCPU-hours."]}}